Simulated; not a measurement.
{"formula": "GdPS4", "space_group": "I4_1/acd", "property": "Mössbauer parameters", "of": {"nucleus": "155Gd"}, "method": {"name": "r²SCAN", "program": "dft", "known_error": "In our tests its isomer shifts missed 17 measured ones by 0.02 mm/s on average, of a range of 0.7."}, "notes": ["The parameters are for atoms at rest. Velocities are for the γ ray of 86.5 keV. The coupling is eQVzz, for the ground level's tabulated quadrupole moment Q of +1270 mb (Stone, IAEA, INDC(NDS)-0833, 2021). A site's number counts its element's sites in the structure's order.", "The isomer shift is against a source in SmPd₃, from the density at the nucleus by a straight line that is fitted to the measured shifts of 17 sites. Thirteen of those sites are in closely related silicides, and none is in an oxide. In our tests on three metals, Vzz was 0.4 to 1.6 times the measured one.", "Spin–orbit coupling is left out, which can move the gradients at and beside Gd. In our tests it moved some heavy elements' by next to nothing, and Bi's in Bi₂Se₃ by over half.", "The gradients are those of the magnetic state, whose order, uneven filling of the orbitals or slight distortion can give a site a gradient or an asymmetry that the structure's symmetry forbids.", "The remaining notes are on the crystal's structure and ground state.", "The gap in r²SCAN is typically 20 to 30% too narrow, by our tests.", "r²SCAN can choose the wrong magnetic order, or give one to a crystal that really has none."], "caution": "The crystal's structure or ground state is in some doubt; see the notes after the results.", "structure": {"origin_choice": 2, "cell": {"a": 10.809, "c": 19.174}, "sites": [["Gd", "8a", 0, 0.25, 0.375], ["Gd", "8b", 0, 0.25, 0.125], ["P", "16e", 0.0375, 0, 0.25], ["S", "32g", 0.0664, 0.0035, 0.8385], ["S", "32g", 0.0896, 0.1133, 0.0029]], "relaxed_in": "r²SCAN", "starting_structure": "a measured one from the Crystallography Open Database"}, "values": {"sites": {"Gd1": {"isomer_shift_mm_per_s": 0.63, "quadrupole_coupling_mm_per_s": 1.81, "Vzz_1e21_V_per_m2": 4.11, "asymmetry": 0, "Vzz_axis": "along c"}, "Gd2": {"isomer_shift_mm_per_s": 0.63, "quadrupole_coupling_mm_per_s": 1.77, "Vzz_1e21_V_per_m2": 4.02, "asymmetry": 0.36, "Vzz_axis": "at right angles to c"}}, "mean_isomer_shift_mm_per_s": 0.63}, "ground_state": {"method": "r²SCAN", "program": "dft", "energy_above_hull_meV_per_atom": 0, "magnetic_order": "antiferromagnetic", "kind_of_order_is_decided_in_this_method": false}, "notes_on_the_results": {"notes": ["No hyperfine field is given, since in our tests at Eu and Gd its contact part was 3 to 8 times the whole measured field.", "The remaining notes are on the crystal's structure and ground state.", "Learned potentials relaxed some other structures of this formula and put them higher, and DFT didn't calculate them, so one may still be lower.", "The magnetic order is undecided, since the lowest states are too close to rank with confidence.", "The gap depends on the order: in r²SCAN and on the same k-points, another state, with a net moment of 1.8 μB per formula unit, has a gap that is 0.06 eV narrower."]}, "run_times": {"this_property": ["r²SCAN single point with electric field gradients (48 atoms, 32 k-points, spin-polarised): 99 s on 16 vCPUs (AMD EPYC)."]}}